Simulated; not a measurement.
{"formula": "Ni4Ir2GaSi", "space_group": "P-4m2", "property": "magnetocrystalline anisotropy and orbital moments", "method": {"name": "r²SCAN with spin–orbit coupling, in the projected form, by second variation, summed by tetrahedra, without the spins' canting", "program": "dft", "known_error": "On 20 ferromagnetic metals in our tests, given their measured structures and orders, it had the measured easy direction for 16 and the anisotropy constant within a factor of two for 10, but another order can reverse its sign. r²SCAN has no unique form for spins that can tilt. On 60 random magnets with small cells, in the DFT code but with smearing, older PAW data and coarser k-meshes, the spin–orbit part in its multicollinear form, which we trust less, differed from the projected form's by a median of 21%, and had the other sign for 6."}, "notes": ["The anisotropy field is 2K/M, the magnetic hardness is √(K/μ₀M²), and the bound on the energy product is for a coercivity as large as that field.", "With so heavy an element, second variation can be a third off a self-consistent result.", "The anisotropy is for 0 K, and includes the dipolar energy. We haven't tested the orbital moments against measurements.", "An element's sites are numbered as they come in the structure.", "The remaining notes are on the crystal's structure and ground state.", "r²SCAN can give a metal moments that are too large, or that the real one lacks, and can choose the wrong order."], "caution": "The crystal's structure or ground state is in some doubt; see the notes after the results.", "values": {"anisotropy_constant_MJ_per_m3": 2.11, "anisotropy_energy_meV_per_magnetic_atom": 0.63, "easy_axis": "c", "direction_is_clear_of_the_k_point_error": true, "anisotropy_field_T": 16, "magnetic_hardness_parameter": 4.9, "bound_on_the_energy_product_kJ_per_m3": 22, "spin_magnetisation_T": 0.33, "orbital_moments_μB": {"spins along c": {"Ni1": 0.053, "Ni2": 0.044, "Ni3": 0.001, "Ir": 0.065, "Ga": -0.001, "Si": -0.002}, "spins along a": {"Ni1": 0.026, "Ni2": 0.003, "Ni3": 0.014, "Ir": 0.065, "Ga": -0.005, "Si": -0.004}}}, "structure": {"cell": {"a": 3.778, "c": 6.749}, "sites": [["Ni", "1a", 0, 0, 0], ["Ni", "1c", 0.5, 0.5, 0.5], ["Ni", "2g", 0, 0.5, 0.2603], ["Ir", "2g", 0, 0.5, 0.736], ["Ga", "1b", 0.5, 0.5, 0], ["Si", "1d", 0, 0, 0.5]], "relaxed_in": "r²SCAN", "starting_structure": "a calculated one from the Open Quantum Materials Database"}, "ground_state": {"method": "r²SCAN", "program": "dft", "energy_above_hull_meV_per_atom": 45, "magnetic_order": "ferromagnetic"}, "notes_on_the_results": {"notes": ["Spin–orbit coupling is added to the collinear state by second variation. In r²SCAN the spin moments within atomic spheres are Ni1 0.71, Ni2 0.85, Ni3 0.40, Ir 0.28 μB. The magnetic atoms are taken to be those of Ni1 and Ni2.", "The easy axis is c. Spins at right angles to it, along a, cost 0.63 meV per magnetic atom more, so K = 2.11 MJ/m³, to within about 0.33 from the k-points and how they are summed.", "In meV per magnetic atom, the energy along a less that along c is made of +0.81 from spin–orbit coupling in second variation with smearing, −0.18 from removing the smearing and +0.00 from the dipolar fields between the atoms (without a sample's shape). Half the change in each element's spin–orbit energy is Ni +0.35, Ir +0.57, Ga −0.02, Si +0.00. That splits what two elements cause together equally between them, and would add up to the first part if second order were exact.", "Orbital moments are means over a site's atoms, projected on orthogonalised (Löwdin) atomic orbitals, in second variation, and positive where parallel to the atom's spin.", "The dipolar part is summed over the spin density of the run without spin–orbit coupling. It leaves out each atom's field on itself, taking an atom to be all the points that lie nearest to it.", "In its projected form, r²SCAN sees the spin density only along the direction that is being tested, so a tilt of the spins away from that direction has no exchange field. Symmetry lets the spins cant when they lie along some of these directions. The projected form leaves out the energy of that canting, which can exceed the whole anisotropy, and reverse its sign.", "The finest k-mesh has 11,664 points. The directions' energies are summed on it by tetrahedra, which have no smearing but converge more slowly with the k-mesh. The density, the spin and orbital moments and the elements' shares have a Gaussian smearing of 0.1 eV. The PAW data and the cutoff, of 627 eV, are the defaults of the DFT code.", "The remaining notes are on the crystal's structure and ground state.", "The crystal's relaxation moved far from the starting structure."]}, "run_times": {"this_property": ["r²SCAN single point (8 atoms, 432 k-points, spin-polarised): 25 s on 4 vCPUs (Intel Xeon).", "NumPy and SciPy, dipolar sum over the spin density: 3 s on 4 vCPUs (Intel Xeon).", "r²SCAN single point with force-theorem magnetic anisotropy, continued from the converged state, 2 runs (8 atoms, 432 k-points, spin-polarised): 3.8 min (3,456-point k-mesh for the non-self-consistent bands) and 9.8 min (11,664-point k-mesh for the non-self-consistent bands) on 4 vCPUs (Intel Xeon).", "Together these used 56 vCPU-minutes."]}}